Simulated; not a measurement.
{"formula": "Ba2SnS4", "space_group": "P2_1/c", "property": "Seebeck coefficient against doping and temperature", "of": {"carriers": "holes"}, "method": {"name": "Boltzmann equation at a constant relaxation time, on HSE06's bands with spin–orbit coupling, as our own script fitted them to its levels and r²SCAN's", "program": "The DFT code and BoltzTraP2 26.3.1", "known_error": "In our only tests with gaps over 1 eV in r²SCAN, on three oxides and TiCoSb, whose gaps reach 2.2 eV, it fell short of all 14 measured coefficients, typically by a third. Our checks add no k-points between the lines that a note describes, so a value can occasionally be off by several times what they show, above all where many bands cross near an edge, as in a supercell."}, "notes": ["Each mass is that of one parabolic band with as many holes and the same conductivity or Seebeck coefficient.", "The values without an axis are for grains of all orientations side by side. In so low a symmetry the axes are the conductivity's principal ones, which are found anew at each doping and temperature.", "While one sign of carrier conducts, the coefficient depends on how the relaxation time changes with energy, and not on its length. The second set of values has scattering in proportion to the density of states, which in doped crystals missed measurements by more, nearly always falling short, and sometimes had the wrong sign.", "The highest power factor is sought among the dopings of 10¹⁷ to 10²¹ per cm³ that give the coefficient the carriers' own sign, and leave the Fermi level within 0.5 eV of the gap.", "Doping only moves the Fermi level in the static crystal's bands, which is crude at 10²¹ per cm³. Phonon drag and polarons are left out, and whether the crystal can be so doped or so heated isn't calculated.", "The remaining notes are on the crystal's structure and ground state.", "The gap in r²SCAN+rVV10 is typically 20 to 30% too narrow, by our tests."], "values": {"net_doping_per_cm3": [1e+18, 1e+19, 1e+20, 1e+21], "seebeck_coefficient_microvolt_per_K": {"300 K": [672, 474, 279, 90], "600 K": [719, 521, 322, 116], "900 K": [740, 541, 342, 137]}, "seebeck_coefficient_with_scattering_by_density_of_states_microvolt_per_K": {"300 K": [586, 389, 204, 75], "600 K": [697, 499, 304, 124], "900 K": [744, 546, 349, 159]}, "seebeck_coefficient_by_axis_microvolt_per_K": {"best conducting": {"300 K": [684, 485, 289, 94], "600 K": [722, 523, 324, 116], "900 K": [738, 540, 340, 133]}, "second": {"300 K": [663, 465, 271, 85], "600 K": [716, 518, 319, 115], "900 K": [737, 538, 339, 134]}, "third": {"300 K": [655, 458, 264, 84], "600 K": [719, 520, 322, 125], "900 K": [757, 558, 360, 165]}}, "conductivity_over_relaxation_time_1e18_per_ohm_m_s": {"300 K": [0.0082, 0.081, 0.78, 6.0], "600 K": [0.0053, 0.053, 0.52, 4.2], "900 K": [0.0039, 0.039, 0.38, 3.2]}, "conductivity_over_relaxation_time_by_axis_1e18_per_ohm_m_s": {"best conducting": {"300 K": [0.012, 0.12, 1.2, 9.7], "600 K": [0.0083, 0.083, 0.81, 6.7], "900 K": [0.0061, 0.061, 0.6, 5.0]}, "second": {"300 K": [0.0094, 0.094, 0.89, 6.5], "600 K": [0.0058, 0.058, 0.57, 4.5], "900 K": [0.0042, 0.042, 0.42, 3.4]}, "third": {"300 K": [0.0029, 0.029, 0.27, 1.9], "600 K": [0.0018, 0.018, 0.17, 1.4], "900 K": [0.0014, 0.014, 0.13, 1.1]}}, "fermi_level_below_the_valence_band_top_eV": {"300 K": [-0.14, -0.08, -0.01, 0.07], "600 K": [-0.34, -0.22, -0.1, 0.04], "900 K": [-0.55, -0.37, -0.19, 0.01]}, "conductivity_mass_in_electron_masses": {"300 K": [3.5, 3.5, 3.6, 4.7], "600 K": [5.3, 5.3, 5.5, 6.7], "900 K": [7.2, 7.2, 7.3, 8.8]}, "seebeck_mass_in_electron_masses": {"300 K": [4.0, 4.0, 4.0, 3.2], "600 K": [2.9, 2.9, 2.8, 2.2], "900 K": [2.2, 2.2, 2.2, 1.8]}, "highest_power_factor_over_relaxation_time_1e10_W_per_m_K2_s": {"300 K": 7.9, "600 K": 7.8, "900 K": 7.1}, "doping_at_that_power_factor_per_cm3": {"300 K": 3e+20, "600 K": 4e+20, "900 K": 5e+20}, "seebeck_coefficient_at_that_power_factor_microvolt_per_K": {"300 K": 182, "600 K": 198, "900 K": 200}, "gap_of_these_bands_eV": 3.01}, "structure": {"cell": {"a": 8.543, "b": 8.488, "c": 11.998, "beta": 112.59}, "sites": [["Ba", "4e", 0.0434, 0.2018, 0.3519], ["Ba", "4e", 0.4289, 0.1264, 0.1653], ["Sn", "4e", 0.2991, 0.6871, 0.9901], ["S", "4e", 0.0885, 0.6142, 0.4422], ["S", "4e", 0.2425, 0.0167, 0.6089], ["S", "4e", 0.2711, 0.5979, 0.7944], ["S", "4e", 0.4291, 0.1931, 0.9026]], "relaxed_in": "r²SCAN+rVV10", "starting_structure": "a calculated one from the Materials Project"}, "ground_state": {"method": "r²SCAN+rVV10", "program": "dft", "energy_above_hull_meV_per_atom": 0, "magnetic_order": "none"}, "notes_on_the_results": {"notes": ["The bands are r²SCAN's, corrected by a fit to HSE06's own levels at 34 k-points. Near the edges the fit misses a point that is left out of it by about 2 meV, on average.", "The bands have a gap of 3.01 eV, against a gap of 2.45 eV in r²SCAN with spin–orbit coupling.", "Within 0.3 eV of their top, the valence bands have maxima at Γ (one valley), at the zone-boundary point k = (0, 0, 0.5) (one valley, 0.04 eV lower), at the zone-boundary point k = (0.5, 0.5, −0.5) (one valley, 0.11 eV lower) and at Γ (one valley, 0.27 eV lower). Here k is in the reciprocal axes of the conventional cell. Valleys with a barrier of under 15 meV between them count as one. Where two bands cross, the interpolation can make the crossing look like a valley.", "The sums count the calculated bands' states within 1.2 eV of the band edges, with BoltzTraP2's limit on the Fermi function's argument (fd._FD_XMAX) set to 60. For the second set, our script finds the mean squared velocity at each energy in bins of 0.005 meV, on up to eight randomly shifted k-meshes.", "BoltzTraP2 interpolated the bands from 650 k-points that symmetry leaves distinct, and misses further points near the edges by about 1 meV. The crystal's lattice planes lie up to 11.1 Å apart, so each k-point near a band edge was put on a line of 16 across the zone, at right angles to those planes. As a check, the sums were repeated with lines of half as many, and with a Fourier series that is smoother from one line to the next, each time with other random shifts. That changes the given tables of Seebeck coefficients and conductivities by 2% or less, with a coefficient's size taken as at least 86 μV/K and at most 500."]}, "run_times": {"this_property": ["r²SCAN single point (28 atoms, 12 k-points): 16 s on 4 vCPUs (AMD EPYC).", "r²SCAN single point (28 atoms, 60 k-points): 17 s on 16 vCPUs (AMD EPYC).", "r²SCAN single point with band energies, 2 runs (28 atoms, 12 k-points): 10 s (bands at 5 k-points) and 21 s (bands at 59 k-points) on 16 vCPUs (AMD EPYC).", "r²SCAN+SOC single point with band energies, 7 runs (28 atoms, 12 k-points): from 23 s (bands at 6 k-points) to 64 s (bands at 40 k-points) on 16 vCPUs (AMD EPYC), summing to 6.0 min.", "Gaussian-process model of a hybrid's correction to the bands, 3 runs: 1 to 2 s each on 4 vCPUs (Intel Xeon), summing to 4 s.", "HSE06+SOC single point with band energies, 5 runs (28 atoms, 6 k-points, bands at 6 k-points, light settings): 2.4 to 3.8 min each on 32 vCPUs, summing to 14 min.", "r²SCAN+SOC single point with band energies, 8 runs (28 atoms, 12 k-points): from 2.0 min to 8.7 min (both of those: bands at 66 k-points) on 16 vCPUs (Intel Xeon), summing to 34 min.", "BoltzTraP2, band interpolation and Boltzmann transport, 3 runs (28 atoms, 23 bands): from 13 s (328 irreducible k-points) to 15 s (650 irreducible k-points) on 4 vCPUs (AMD EPYC), summing to 42 s.", "BoltzTraP2, band interpolation and search for valleys (28 atoms, 23 bands, 130 irreducible k-points): 3 s on 4 vCPUs (AMD EPYC).", "Together these used 18 vCPU-hours."]}}